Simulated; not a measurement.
{"series": "surface segregation, as the crystal changes (dopant: Ge; its sublattice: cation sites; face: (001)-2×2; cover: H)", "what_changes": "the crystal", "about": "These values are gathered from the members' own records, and the series may have further members that aren't given here. A pair of members is compared in the methods that have both. The methods disagree on it if two put it in opposite orders, each by more than any stated margin, and it's otherwise too close to tell if one is within that margin. Signs are counted likewise. A percentage is null where the mean size is within the margin. Agreement between methods doesn't show that they're right.", "quantities": [{"quantity": "the segregation energy from a deep layer to the lowest site in the outermost layer of the atoms that it replaces, with any cover left in place, in eV", "methods_and_checks": ["Plane-wave PAW DFT on slabs in the DFT code, with no zero-point terms. The structures were relaxed with r²SCAN+rVV10, and any other method is a single point on those. This sort of step missed our check against measurements. Against 6 measured segregation enthalpies on Si(001) and Ge(001), r²SCAN+rVV10 was off by 0.29 eV on average (53% of their mean size), and too low in 4. On the same structures the error was 0.30 eV (53%) in HSE06-D3(BJ), 0.26 eV (47%) in rev-vdW-DF2, 0.28 eV (51%) in RPBE. Of 9 differences over 0.3 eV between those cases, r²SCAN+rVV10 had the right sign in 8, and was off by 0.39 eV (72%) on average. The references are all one laboratory's, from growth that may not have reached equilibrium, and no compound was checked. RPBE has no dispersion term, so can put a state that dispersion binds, as it does a large adsorbed molecule, far too high. The methods' agreement is therefore also counted without it. "], "members": [{"member": "GaP", "r²SCAN+rVV10": -0.46, "HSE06-D3(BJ)": -0.48, "rev-vdW-DF2": -0.39, "RPBE": -0.42}, {"member": "InP", "note": "The program warned of one of its states in RPBE.", "r²SCAN+rVV10": -0.4, "HSE06-D3(BJ)": -0.44, "rev-vdW-DF2": -0.3, "RPBE": -0.32}], "agreement": {"margin": 0.03, "all methods but RPBE": {"on_each_member's_sign": {"agree": 2, "disagree": 0}, "on_each_pair's_order": {"agree": 1, "disagree": 0}}, "all methods": {"on_each_member's_sign": {"agree": 2, "disagree": 0}, "on_each_pair's_order": {"agree": 1, "disagree": 0}}, "HSE06-D3(BJ) against r²SCAN+rVV10": {"on_each_member's_sign": {"agree": 2, "disagree": 0}, "on_each_pair's_order": {"agree": 1, "disagree": 0}, "mean_difference": -0.03, "mean_absolute_difference_as_percent_of_the_mean_size": 7.0, "mean_absolute_difference_in_changes_between_members_as_percent_of_their_mean_size": 33.3}, "rev-vdW-DF2 against r²SCAN+rVV10": {"on_each_member's_sign": {"agree": 2, "disagree": 0}, "on_each_pair's_order": {"agree": 1, "disagree": 0}, "mean_difference": 0.085, "mean_absolute_difference_as_percent_of_the_mean_size": 19.8, "mean_absolute_difference_in_changes_between_members_as_percent_of_their_mean_size": 50.0}, "RPBE against r²SCAN+rVV10": {"on_each_member's_sign": {"agree": 2, "disagree": 0}, "on_each_pair's_order": {"agree": 1, "disagree": 0}, "mean_difference": 0.06, "mean_absolute_difference_as_percent_of_the_mean_size": 14.0, "mean_absolute_difference_in_changes_between_members_as_percent_of_their_mean_size": 66.7}}}, {"quantity": "the segregation energy from a deep layer to the lowest site in the second outermost layer of the atoms that it replaces, with any cover left in place, in eV", "methods_and_checks": ["Plane-wave PAW DFT on slabs in the DFT code, with no zero-point terms. The structures were relaxed with r²SCAN+rVV10, and any other method is a single point on those. This sort of step missed our check against measurements. Against 6 measured segregation enthalpies on Si(001) and Ge(001), r²SCAN+rVV10 was off by 0.29 eV on average (53% of their mean size), and too low in 4. On the same structures the error was 0.30 eV (53%) in HSE06-D3(BJ), 0.26 eV (47%) in rev-vdW-DF2, 0.28 eV (51%) in RPBE. Of 9 differences over 0.3 eV between those cases, r²SCAN+rVV10 had the right sign in 8, and was off by 0.39 eV (72%) on average. The references are all one laboratory's, from growth that may not have reached equilibrium, and no compound was checked. RPBE has no dispersion term, so can put a state that dispersion binds, as it does a large adsorbed molecule, far too high. The methods' agreement is therefore also counted without it. "], "members": [{"member": "GaP", "r²SCAN+rVV10": -0.12, "HSE06-D3(BJ)": -0.1, "rev-vdW-DF2": -0.13, "RPBE": -0.16}, {"member": "InP", "r²SCAN+rVV10": -0.24, "HSE06-D3(BJ)": -0.22, "rev-vdW-DF2": -0.29, "RPBE": -0.27}], "agreement": {"margin": 0.03, "all methods but RPBE": {"on_each_member's_sign": {"agree": 2, "disagree": 0}, "on_each_pair's_order": {"agree": 1, "disagree": 0}}, "all methods": {"on_each_member's_sign": {"agree": 2, "disagree": 0}, "on_each_pair's_order": {"agree": 1, "disagree": 0}}, "HSE06-D3(BJ) against r²SCAN+rVV10": {"on_each_member's_sign": {"agree": 2, "disagree": 0}, "on_each_pair's_order": {"agree": 1, "disagree": 0}, "mean_difference": 0.02, "mean_absolute_difference_as_percent_of_the_mean_size": 11.1, "mean_absolute_difference_in_changes_between_members_as_percent_of_their_mean_size": 0.0}, "rev-vdW-DF2 against r²SCAN+rVV10": {"on_each_member's_sign": {"agree": 2, "disagree": 0}, "on_each_pair's_order": {"agree": 1, "disagree": 0}, "mean_difference": -0.03, "mean_absolute_difference_as_percent_of_the_mean_size": 16.7, "mean_absolute_difference_in_changes_between_members_as_percent_of_their_mean_size": 33.3}, "RPBE against r²SCAN+rVV10": {"on_each_member's_sign": {"agree": 2, "disagree": 0}, "on_each_pair's_order": {"agree": 1, "disagree": 0}, "mean_difference": -0.035, "mean_absolute_difference_as_percent_of_the_mean_size": 19.4, "mean_absolute_difference_in_changes_between_members_as_percent_of_their_mean_size": 8.3}}}]}